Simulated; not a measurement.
{"formula": "AgMn2Se4", "space_group": "P2/m", "property": "magnetocrystalline anisotropy and orbital moments", "method": {"name": "r²SCAN with spin–orbit coupling, in the projected form, by second variation, summed by tetrahedra, without the spins' canting", "program": "dft", "known_error": "On 20 ferromagnetic metals in our tests, given their measured structures and orders, it had the measured easy direction for 16 and the anisotropy constant within a factor of two for 10, but another order can reverse its sign. r²SCAN has no unique form for spins that can tilt. On 60 random magnets with small cells, in the DFT code but with smearing, older PAW data and coarser k-meshes, the spin–orbit part in its multicollinear form, which we trust less, differed from the projected form's by a median of 21%, and had the other sign for 6."}, "notes": ["The anisotropy field is 2K/M, the magnetic hardness is √(K/μ₀M²), and the bound on the energy product is for a coercivity as large as that field.", "The anisotropy is for 0 K, and includes the dipolar energy. We haven't tested the orbital moments against measurements.", "An element's sites are numbered as they come in the structure.", "The remaining notes are on the crystal's structure and ground state.", "Without a U, r²SCAN can turn an insulating sulfide or selenide with moments into a metal, as r²SCAN did GaV₄S₈ in our tests, though most such metals had no gap in HSE06 either.", "r²SCAN can give a metal moments that are too large, or that the real one lacks, and can choose the wrong order."], "values": {"anisotropy_constant_MJ_per_m3": 0.44, "anisotropy_energy_meV_per_magnetic_atom": 0.21, "easy_axis": "[−0.06 0 1]", "hard_axis": "[1 0 0.09]", "direction_is_clear_of_the_k_point_error": true, "anisotropy_field_T": 2.0, "magnetic_hardness_parameter": 1.38, "bound_on_the_energy_product_kJ_per_m3": 57, "spin_magnetisation_T": 0.53, "orbital_moments_μB": {"spins along [−0.06 0 1]": {"Ag": 0.01, "Mn1": 0.024, "Mn2": 0.023, "Se1": 0.015, "Se2": 0.015}, "spins along b": {"Ag": 0.009, "Mn1": 0.021, "Mn2": 0.019, "Se1": 0.013, "Se2": 0.016}}}, "structure": {"cell": {"a": 6.356, "b": 3.699, "c": 6.489, "beta": 91.78}, "sites": [["Ag", "1a", 0, 0, 0], ["Mn", "1c", 0, 0, 0.5], ["Mn", "1h", 0.5, 0.5, 0.5], ["Se", "2m", 0.3264, 0, 0.2877], ["Se", "2n", 0.1732, 0.5, 0.7233]], "relaxed_in": "r²SCAN", "starting_structure": "a calculated one from the Alexandria database"}, "ground_state": {"method": "r²SCAN", "program": "dft", "energy_above_hull_meV_per_atom": 21, "magnetic_order": "ferromagnetic"}, "notes_on_the_results": {"notes": ["Spin–orbit coupling is added to the collinear state by second variation. In r²SCAN the spin moments within atomic spheres are Ag −0.06, Mn1 3.67, Mn2 3.75, Se1 −0.15, Se2 −0.15 μB.", "The easiest direction is [−0.06 0 1]. Spins along b cost 0.207 meV per magnetic atom more, and along [1 0 0.09], the hardest, 0.267. The barrier between the first two is K = 0.44 MJ/m³, to within about 0.03 from the k-points and how they are summed.", "In meV per magnetic atom, the energy along b less that along [−0.06 0 1] is made of +0.268 from spin–orbit coupling in second variation with smearing, +0.001 from removing the smearing and −0.063 from the dipolar fields between the atoms (without a sample's shape). Half the change in each element's spin–orbit energy is Ag +0.009, Mn −0.004, Se +0.262. That splits what two elements cause together equally between them, and would add up to the first part if second order were exact.", "Orbital moments are means over a site's atoms, projected on orthogonalised (Löwdin) atomic orbitals, in second variation, and positive where parallel to the atom's spin.", "The dipolar part is summed over the spin density of the run without spin–orbit coupling. It leaves out each atom's field on itself, taking an atom to be all the points that lie nearest to it. With touching spheres as the atoms, it would be −0.062 meV per magnetic atom, in place of −0.063.", "In its projected form, r²SCAN sees the spin density only along the direction that is being tested, so a tilt of the spins away from that direction has no exchange field. Symmetry lets the spins cant when they lie along some of these directions. The projected form leaves out the energy of that canting, which can exceed the whole anisotropy, and reverse its sign.", "The finest k-mesh has 2,000 points. The directions' energies are summed on it by tetrahedra, which have no smearing but converge more slowly with the k-mesh. The density, the spin and orbital moments and the elements' shares have a Gaussian smearing of 0.1 eV. The PAW data and the cutoff, of 528 eV, are the defaults of the DFT code.", "The remaining notes are on the crystal's structure and ground state.", "The crystal lies 21 meV per atom above another structure of this formula, one from Alexandria in space group Fd-3m."]}, "run_times": {"this_property": ["r²SCAN single point (7 atoms, 250 k-points, spin-polarised): 31 s on 4 vCPUs (Intel Xeon).", "NumPy and SciPy, dipolar sum over the spin density: 5 s on 4 vCPUs (Intel Xeon).", "r²SCAN single point with force-theorem magnetic anisotropy, continued from the converged state (7 atoms, 250 k-points, 2,000-point k-mesh for the non-self-consistent bands, spin-polarised): 3.5 min on 4 vCPUs (Intel Xeon).", "Together these used 16 vCPU-minutes."]}}